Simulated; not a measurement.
{"material": "amorphous B₀.₆Sc₀.₄O₁.₅ on monolayer WSe₂", "family": "amorphous insulators on monolayer channels", "design": {"channel": "WSe2", "host": "B", "guest": "Sc", "share": 0.4, "nitrogen": 0}, "what": "one periodic stack of amorphous B₀.₆Sc₀.₄O₁.₅ and monolayer WSe₂, with two interfaces", "formula": "Sc23W12B35H8O91Se24", "method": "A stack is periodic, with one perfect trigonal prismatic sheet of 12 formula units between the two faces of a film of the insulator. The film was melted and quenched alone by the learned potential PET-MAD, with every mass set to 25 u, and four hydrogens on each face, which extra anions balance (two H₂O in an oxide). Restraints kept it within 21 Å, the anions apart, and each hydrogen on an anion near its face. That potential, with D3's dispersion, laid the sheet on the film and set the stack's height. Then r²SCAN+rVV10 relaxed its atoms for up to about eight steps at Γ, and r²SCAN at one other k-point lined up the sheet and the film's middle by the potentials at their atoms. The insulator's edges are medians over 6 cells of the glass alone, which PET-MAD quenched and r²SCAN relaxed. They are from PBE0 with 1/ε∞ of exact exchange, in one snapshot of PET-MAD's zero-point and 300 K vibrations. The sheet is cut from the 2H crystal, as r²SCAN+rVV10 relaxes that. Its edges are the free sheet's in HSE06, each moved as spin–orbit coupling moves r²SCAN's. The code is our DFT code, but for the crystal, the spin–orbit shifts and the glass's ε∞, which are VASP's.", "check_against_measurements": {"summary": "This method failed its check, against 20 barriers for holes by photoemission on MoS₂ and WS₂ of one or more layers. A change of insulator was 1.31 eV off (root mean square), where 0.5 was allowed and predicting no change gives 1.28. The values were 1.0 eV off, and the worst, one each of TiO₂ and ZnO, 2.5 eV. Three changes of channel on silica were 0.95 eV off, against 0.57. Six conduction edges by internal photoemission were from 0.4 eV too low to 1.4 eV too high. These figures are from before hydrogen was tethered to the anions in the melt. The channel's gap, which the barrier for electrons subtracts, is unchecked, as are the density, the permittivity and the bonds.", "properties": {}}, "caveats": ["The barriers rest on the dipoles of the film's faces, which the potential and the assumed amount of hydrogen set, and the standard errors leave that out. The potential feels no long-range field, and nothing keeps a film unpolarised. So a stack's barriers are for the film's middle, between faces whose own can differ by 2 eV. An insulator that is grown on a sheet may meet it quite differently, and its screening of the sheet's gap isn't included.", "A stack has a gap if r²SCAN gives it over 0.3 eV at its one k-point. The others are averaged in, and the mean is unsound if they are the majority.", "By our own rule, a cell is partly crystallised if its cations' strongest Bragg peak is over half a perfect crystal's. Glassy ones have 0.15 to 0.4 of it, and some lie between.", "The hybrid's gaps of these glasses can miss those of real films by about 2 eV either way. Silica's is 9.9 eV against a measured 8.9 (Afanas'ev and Stesmans, 2000).", "The quick quench leaves defects in some films, such as molecules of water, or silicon with under four anions."], "this_stack": {"electron_barrier_ev": 2.352, "hole_barrier_ev": 3.64, "r2scan_gap_at_one_k_point_ev": 2.266}, "mean_of_all_stacks": {"electron_barrier_ev": 2.166, "hole_barrier_ev": 3.831, "percent_with_a_gap": 100.0}, "partly_crystallised": false, "strongest_bragg_peak_of_the_cations": 0.148, "closest_pair_across_without_hydrogen": {"atoms": "Se–O", "angstrom": 3.05}, "hydrogens_on_no_anion": 0, "quench_ps": 15.3, "structure_from_learned_potential": {"lattice_angstrom": [[11.424, 0.0, 0.0], [-5.712, 9.894, 0.0], [0.0, 0.0, 26.33]], "sites_fractional": [["W", 0.1634, 0.6636, 0.0643], ["Se", 0.831, 0.3313, 0.9999], ["Se", 0.8287, 0.329, 0.1266], ["W", 0.3295, 0.997, 0.0636], ["Se", 0.9971, 0.6636, 0.0013], ["Se", 0.9955, 0.6633, 0.1273], ["W", 0.163, 0.1639, 0.0637], ["Se", 0.8303, 0.8303, 0.0006], ["Se", 0.8293, 0.8313, 0.1263], ["W", 0.3296, 0.4973, 0.0638], ["Se", 0.9976, 0.1647, 0.0], ["Se", 0.9959, 0.1632, 0.1267], ["W", 0.4956, 0.8297, 0.0631], ["Se", 0.1636, 0.4977, 0.0006], ["Se", 0.1629, 0.4965, 0.1272], ["W", 0.4947, 0.3288, 0.0633], ["Se", 0.1628, 0.9969, 0.0006], ["Se", 0.1633, 0.9974, 0.1272], ["W", 0.6628, 0.6638, 0.0634], ["Se", 0.3291, 0.3307, 0.0003], ["Se", 0.3295, 0.3304, 0.1269], ["W", 0.8308, 0.9977, 0.0628], ["Se", 0.4961, 0.6628, 0.0002], ["Se", 0.4971, 0.6646, 0.1267], ["W", 0.6628, 0.1645, 0.0625], ["Se", 0.3287, 0.8296, 0.0005], ["Se", 0.3308, 0.8312, 0.1271], ["W", 0.8298, 0.4962, 0.0637], ["Se", 0.4951, 0.1631, 0.9997], ["Se", 0.4969, 0.1634, 0.1263], ["W", 0.9966, 0.8308, 0.064], ["Se", 0.6625, 0.496, 0.0008], ["Se", 0.6616, 0.4952, 0.1257], ["W", 0.9968, 0.3304, 0.0637], ["Se", 0.6627, 0.9964, 0.9997], ["Se", 0.6637, 0.9988, 0.1243], ["O", 0.5739, 0.4087, 0.3811], ["O", 0.7479, 0.2883, 0.7232], ["O", 0.4108, 0.9504, 0.4847], ["O", 0.3082, 0.5734, 0.7136], ["O", 0.4026, 0.3493, 0.4868], ["B", 0.03, 0.9266, 0.3007], ["O", 0.6144, 0.5751, 0.7111], ["B", 0.9294, 0.7187, 0.8833], ["O", 0.2014, 0.3368, 0.6526], ["O", 0.194, 0.8502, 0.5137], ["Sc", 0.3172, 0.0697, 0.4758], ["B", 0.0956, 0.0574, 0.5697], ["B", 0.8166, 0.3742, 0.5594], ["O", 0.5365, 0.4983, 0.8568], ["O", 0.4606, 0.9977, 0.3823], ["O", 0.6368, 0.7206, 0.5167], ["B", 0.081, 0.6597, 0.3447], ["O", 0.6876, 0.479, 0.4706], ["B", 0.6451, 0.2285, 0.6906], ["O", 0.0932, 0.9693, 0.4381], ["O", 0.1092, 0.5785, 0.5475], ["O", 0.6832, 0.8995, 0.2287], ["O", 0.5773, 0.8156, 0.4476], ["O", 0.3849, 0.1505, 0.5489], ["O", 0.1313, 0.0639, 0.5174], ["O", 0.1441, 0.5838, 0.7601], ["O", 0.5221, 0.196, 0.4671], ["O", 0.4189, 0.5393, 0.6441], ["Sc", 0.3169, 0.6851, 0.3192], ["B", 0.0331, 0.7614, 0.8261], ["O", 0.9299, 0.8073, 0.2823], ["B", 0.206, 0.2979, 0.7849], ["B", 0.634, 0.828, 0.4965], ["O", 0.0782, 0.7504, 0.7805], ["O", 0.0124, 0.0368, 0.3073], ["O", 0.8281, 0.1312, 0.2489], ["B", 0.1088, 0.3855, 0.6559], ["O", 0.8011, 0.5537, 0.6615], ["O", 0.9529, 0.637, 0.3488], ["B", 0.6417, 0.827, 0.6649], ["B", 0.7062, 0.9441, 0.8667], ["O", 0.1322, 0.4965, 0.6281], ["Sc", 0.7255, 0.7803, 0.2865], ["O", 0.747, 0.6161, 0.7837], ["Sc", 0.333, 0.9687, 0.3294], ["O", 0.0399, 0.3527, 0.4344], ["O", 0.5, 0.7593, 0.6785], ["O", 0.5279, 0.6645, 0.2754], ["O", 0.2977, 0.5168, 0.2911], ["O", 0.9677, 0.1423, 0.3938], ["O", 0.5401, 0.3526, 0.779], ["B", 0.5056, 0.0716, 0.6278], ["Sc", 0.7108, 0.6899, 0.85], ["O", 0.9158, 0.3855, 0.589], ["Sc", 0.792, 0.5411, 0.4001], ["O", 0.31, 0.2848, 0.7921], ["O", 0.7694, 0.3653, 0.3883], ["B", 0.0474, 0.62, 0.7672], ["B", 0.2823, 0.6487, 0.7489], ["B", 0.8099, 0.5265, 0.4912], ["Sc", 0.4581, 0.5338, 0.517], ["O", 0.5079, 0.0119, 0.5863], ["O", 0.4091, 0.2475, 0.2469], ["O", 0.8138, 0.6582, 0.907], ["O", 0.5851, 0.3072, 0.679], ["B", 0.4146, 0.2792, 0.7619], ["B", 0.4264, 0.5473, 0.294], ["Sc", 0.8532, 0.256, 0.4054], ["Sc", 0.6363, 0.5735, 0.6325], ["Sc", 0.5794, 0.8624, 0.7541], ["O", 0.714, 0.9243, 0.698], ["O", 0.6924, 0.9457, 0.5224], ["O", 0.7047, 0.6032, 0.3338], ["Sc", 0.8827, 0.1006, 0.3207], ["O", 0.9221, 0.6123, 0.4646], ["Sc", 0.5609, 0.2025, 0.3937], ["B", 0.0442, 0.9537, 0.4863], ["Sc", 0.1364, 0.0874, 0.3778], ["O", 0.4106, 0.3345, 0.6449], ["O", 0.3671, 0.2014, 0.7197], ["B", 0.3033, 0.8352, 0.5021], ["Sc", 0.6019, 0.0702, 0.5139], ["O", 0.5654, 0.484, 0.5669], ["O", 0.8672, 0.7105, 0.5944], ["Sc", 0.8311, 0.5812, 0.2786], ["B", 0.042, 0.5122, 0.5968], ["O", 0.7994, 0.0729, 0.884], ["O", 0.378, 0.7611, 0.7705], ["O", 0.6218, 0.724, 0.7799], ["B", 0.8947, 0.6293, 0.6261], ["O", 0.2913, 0.525, 0.5398], ["O", 0.1074, 0.3142, 0.7829], ["O", 0.152, 0.9561, 0.3219], ["O", 0.6734, 0.9844, 0.8185], ["O", 0.7327, 0.9098, 0.3376], ["B", 0.2349, 0.6009, 0.5313], ["Sc", 0.5538, 0.331, 0.5235], ["B", 0.3346, 0.3963, 0.6476], ["O", 0.4535, 0.5718, 0.4357], ["B", 0.702, 0.0316, 0.2358], ["Sc", 0.7235, 0.4613, 0.7343], ["O", 0.381, 0.861, 0.2795], ["O", 0.4056, 0.1186, 0.6364], ["Sc", 0.0121, 0.7068, 0.5371], ["O", 0.6948, 0.1095, 0.4416], ["B", 0.5194, 0.2707, 0.2752], ["O", 0.6497, 0.3761, 0.2687], ["O", 0.2037, 0.7653, 0.3559], ["O", 0.5921, 0.1035, 0.6691], ["Sc", 0.6099, 0.9565, 0.3863], ["O", 0.3352, 0.1568, 0.3986], ["O", 0.9389, 0.8428, 0.5071], ["O", 0.5038, 0.1742, 0.31], ["O", 0.9568, 0.3155, 0.3241], ["O", 0.6983, 0.2639, 0.5463], ["Sc", 0.9437, 0.3443, 0.7515], ["B", 0.9867, 0.4348, 0.304], ["O", 0.3739, 0.6066, 0.8682], ["O", 0.6021, 0.061, 0.2372], ["B", 0.4067, 0.624, 0.6779], ["O", 0.9709, 0.023, 0.5831], ["Sc", 0.3898, 0.3665, 0.4148], ["O", 0.6659, 0.8213, 0.8832], ["O", 0.1936, 0.0746, 0.6046], ["O", 0.7408, 0.6457, 0.2293], ["O", 0.4562, 0.4621, 0.3242], ["O", 0.9203, 0.5167, 0.7617], ["Sc", 0.7276, 0.236, 0.2821], ["B", 0.6595, 0.6413, 0.7556], ["B", 0.4387, 0.2435, 0.6731], ["B", 0.4869, 0.6965, 0.42], ["O", 0.8316, 0.4983, 0.5404], ["O", 0.0975, 0.5563, 0.3215], ["O", 0.9511, 0.8148, 0.842], ["O", 0.3116, 0.7204, 0.5039], ["O", 0.6803, 0.7744, 0.6262], ["Sc", 0.8116, 0.8535, 0.5641], ["B", 0.5791, 0.4921, 0.3431], ["B", 0.3234, 0.1135, 0.5937], ["O", 0.0341, 0.6941, 0.8709], ["O", 0.8427, 0.2308, 0.8119], ["B", 0.7831, 0.119, 0.8361], ["O", 0.0109, 0.6271, 0.6134], ["O", 0.7187, 0.1322, 0.3444], ["O", 0.1969, 0.2891, 0.3973], ["O", 0.451, 0.7326, 0.3759], ["O", 0.0037, 0.3207, 0.687], ["B", 0.0726, 0.2704, 0.4107], ["O", 0.901, 0.4443, 0.2697], ["H", 0.4276, 0.3124, 0.2204], ["H", 0.6554, 0.5767, 0.2161], ["H", 0.5902, 0.8328, 0.2212], ["H", 0.4595, 0.9255, 0.2587], ["H", 0.4507, 0.6826, 0.8841], ["H", 0.4545, 0.5058, 0.8566], ["H", 0.5319, 0.4352, 0.8288], ["H", 0.3547, 0.6474, 0.8395]]}, "structure_after_r2scan": {"lattice_angstrom": [[11.424, 0.0, 0.0], [-5.712, 9.894, 0.0], [0.0, 0.0, 26.33]], "sites_fractional": [["W", 0.1376, 0.6494, 0.0628], ["Se", 0.8052, 0.3174, 0.9981], ["Se", 0.803, 0.3149, 0.1255], ["W", 0.3042, 0.9827, 0.0619], ["Se", 0.9716, 0.649, 0.9996], ["Se", 0.9701, 0.6492, 0.1262], ["W", 0.1369, 0.1496, 0.0621], ["Se", 0.8049, 0.8172, 0.9986], ["Se", 0.8042, 0.8177, 0.1252], ["W", 0.3039, 0.4828, 0.0622], ["Se", 0.9716, 0.1506, 0.9982], ["Se", 0.9703, 0.149, 0.1256], ["W", 0.4698, 0.8158, 0.0614], ["Se", 0.1373, 0.4832, 0.9989], ["Se", 0.1372, 0.482, 0.126], ["W", 0.4692, 0.3149, 0.0616], ["Se", 0.1366, 0.9823, 0.9988], ["Se", 0.1377, 0.983, 0.1255], ["W", 0.6379, 0.6504, 0.0617], ["Se", 0.3031, 0.3162, 0.9984], ["Se", 0.3037, 0.316, 0.1255], ["W", 0.805, 0.9837, 0.0613], ["Se", 0.4704, 0.6491, 0.9983], ["Se", 0.4713, 0.6504, 0.1253], ["W", 0.637, 0.1508, 0.061], ["Se", 0.3025, 0.8151, 0.9985], ["Se", 0.305, 0.817, 0.1257], ["W", 0.8042, 0.4824, 0.0623], ["Se", 0.4694, 0.1492, 0.9978], ["Se", 0.471, 0.1493, 0.1252], ["W", 0.9702, 0.8158, 0.0624], ["Se", 0.6372, 0.4823, 0.9987], ["Se", 0.6354, 0.4813, 0.1247], ["W", 0.9705, 0.3159, 0.0621], ["Se", 0.6368, 0.9827, 0.9979], ["Se", 0.6375, 0.9845, 0.1231], ["O", 0.585, 0.4129, 0.3831], ["O", 0.7579, 0.3005, 0.7238], ["O", 0.4219, 0.9499, 0.4863], ["O", 0.3146, 0.5788, 0.7143], ["O", 0.4117, 0.3519, 0.4864], ["B", 0.0337, 0.9254, 0.3013], ["O", 0.6096, 0.5722, 0.713], ["B", 0.9295, 0.7265, 0.8824], ["O", 0.2039, 0.3341, 0.656], ["O", 0.2039, 0.8501, 0.5142], ["Sc", 0.3242, 0.0671, 0.4756], ["B", 0.1024, 0.0571, 0.5694], ["B", 0.8239, 0.3765, 0.5606], ["O", 0.5382, 0.5053, 0.8569], ["O", 0.4665, 0.0002, 0.3835], ["O", 0.6427, 0.7197, 0.5175], ["B", 0.0902, 0.6605, 0.3431], ["O", 0.6975, 0.4811, 0.4715], ["B", 0.6546, 0.2387, 0.6917], ["O", 0.0991, 0.9687, 0.4376], ["O", 0.1159, 0.5787, 0.5493], ["O", 0.6808, 0.8997, 0.2297], ["O", 0.5846, 0.8165, 0.4487], ["O", 0.3923, 0.1511, 0.5488], ["O", 0.1388, 0.0609, 0.5175], ["O", 0.1516, 0.5981, 0.7574], ["O", 0.5284, 0.195, 0.4674], ["O", 0.4179, 0.5398, 0.6436], ["Sc", 0.3277, 0.6848, 0.3177], ["B", 0.0381, 0.7732, 0.8271], ["O", 0.9315, 0.8069, 0.283], ["B", 0.2162, 0.3123, 0.7854], ["B", 0.6409, 0.8281, 0.4974], ["O", 0.0877, 0.7639, 0.782], ["O", 0.0175, 0.0363, 0.3085], ["O", 0.8327, 0.1298, 0.2497], ["B", 0.1121, 0.3844, 0.6583], ["O", 0.806, 0.5638, 0.662], ["O", 0.9619, 0.6373, 0.3486], ["B", 0.6478, 0.8225, 0.6628], ["B", 0.7092, 0.959, 0.8642], ["O", 0.1386, 0.4947, 0.6295], ["Sc", 0.7251, 0.7799, 0.2866], ["O", 0.7488, 0.6243, 0.7841], ["Sc", 0.3397, 0.9691, 0.3293], ["O", 0.0515, 0.3607, 0.4323], ["O", 0.5061, 0.7613, 0.6768], ["O", 0.5223, 0.6674, 0.282], ["O", 0.2968, 0.505, 0.2958], ["O", 0.9756, 0.1477, 0.3933], ["O", 0.5481, 0.3551, 0.7801], ["B", 0.5152, 0.0781, 0.6296], ["Sc", 0.7094, 0.6987, 0.85], ["O", 0.9216, 0.3857, 0.5907], ["Sc", 0.8026, 0.544, 0.4004], ["O", 0.3189, 0.2961, 0.7906], ["O", 0.7768, 0.3665, 0.3889], ["B", 0.056, 0.6347, 0.7677], ["B", 0.2903, 0.6591, 0.7479], ["B", 0.8198, 0.529, 0.4919], ["Sc", 0.4632, 0.5338, 0.5172], ["O", 0.5187, 0.0174, 0.5887], ["O", 0.4182, 0.2512, 0.2477], ["O", 0.8125, 0.6634, 0.9051], ["O", 0.5938, 0.3165, 0.6785], ["B", 0.4231, 0.2861, 0.7623], ["B", 0.4273, 0.5421, 0.2978], ["Sc", 0.8609, 0.2579, 0.4062], ["Sc", 0.6265, 0.5572, 0.6351], ["Sc", 0.5896, 0.8751, 0.7505], ["O", 0.7223, 0.9243, 0.6941], ["O", 0.6985, 0.9451, 0.5237], ["O", 0.7127, 0.6071, 0.3351], ["Sc", 0.889, 0.1023, 0.3207], ["O", 0.9324, 0.6138, 0.4653], ["Sc", 0.5684, 0.2047, 0.3937], ["B", 0.0501, 0.9524, 0.4858], ["Sc", 0.1435, 0.0886, 0.3774], ["O", 0.4184, 0.3415, 0.6459], ["O", 0.3764, 0.2065, 0.7201], ["B", 0.3141, 0.8352, 0.504], ["Sc", 0.6122, 0.0716, 0.5147], ["O", 0.5716, 0.4829, 0.5669], ["O", 0.8925, 0.7232, 0.5942], ["Sc", 0.8356, 0.5839, 0.2778], ["B", 0.0476, 0.5121, 0.599], ["O", 0.7876, 0.0874, 0.8847], ["O", 0.3881, 0.7721, 0.7685], ["O", 0.6234, 0.7321, 0.7781], ["B", 0.9046, 0.6353, 0.6274], ["O", 0.2924, 0.5179, 0.5405], ["O", 0.1195, 0.3319, 0.785], ["O", 0.1576, 0.9554, 0.3214], ["O", 0.6896, 0.001, 0.8135], ["O", 0.7388, 0.9119, 0.3382], ["B", 0.2411, 0.5989, 0.5334], ["Sc", 0.5607, 0.3315, 0.5227], ["B", 0.3363, 0.3974, 0.6488], ["O", 0.4582, 0.5729, 0.4366], ["B", 0.705, 0.0337, 0.2364], ["Sc", 0.7301, 0.4702, 0.7364], ["O", 0.3932, 0.8648, 0.2801], ["O", 0.4149, 0.1262, 0.6368], ["Sc", 0.0228, 0.7065, 0.5389], ["O", 0.7027, 0.11, 0.4428], ["B", 0.5266, 0.2737, 0.2767], ["O", 0.6575, 0.3797, 0.272], ["O", 0.2132, 0.7654, 0.355], ["O", 0.5986, 0.1108, 0.6722], ["Sc", 0.6149, 0.9568, 0.3872], ["O", 0.3422, 0.1584, 0.3995], ["O", 0.944, 0.8423, 0.5063], ["O", 0.5096, 0.1764, 0.3116], ["O", 0.9567, 0.3181, 0.3225], ["O", 0.7064, 0.2671, 0.5465], ["Sc", 0.9555, 0.3604, 0.7535], ["B", 0.9925, 0.4387, 0.3016], ["O", 0.3658, 0.5978, 0.8585], ["O", 0.6093, 0.0691, 0.238], ["B", 0.4108, 0.6269, 0.6779], ["O", 0.9774, 0.0219, 0.5825], ["Sc", 0.3973, 0.368, 0.4143], ["O", 0.6719, 0.8369, 0.8799], ["O", 0.202, 0.0796, 0.6048], ["O", 0.7364, 0.6439, 0.2308], ["O", 0.465, 0.46, 0.3256], ["O", 0.9282, 0.531, 0.7632], ["Sc", 0.7378, 0.2408, 0.2832], ["B", 0.6592, 0.6459, 0.7558], ["B", 0.4464, 0.2485, 0.6736], ["B", 0.492, 0.6982, 0.4211], ["O", 0.842, 0.5013, 0.5413], ["O", 0.106, 0.5592, 0.3179], ["O", 0.953, 0.8238, 0.8413], ["O", 0.3228, 0.7208, 0.5079], ["O", 0.6836, 0.7619, 0.6264], ["Sc", 0.8196, 0.8489, 0.5648], ["B", 0.5893, 0.4942, 0.3444], ["B", 0.3316, 0.1175, 0.5938], ["O", 0.038, 0.7063, 0.8718], ["O", 0.8515, 0.2505, 0.8136], ["B", 0.7864, 0.135, 0.8356], ["O", 0.0178, 0.6244, 0.6168], ["O", 0.7244, 0.1332, 0.3459], ["O", 0.2052, 0.2911, 0.3961], ["O", 0.4545, 0.7352, 0.3778], ["O", 0.0068, 0.3225, 0.6895], ["B", 0.0823, 0.2758, 0.4094], ["O", 0.9069, 0.4489, 0.2676], ["H", 0.4366, 0.3174, 0.2217], ["H", 0.6577, 0.5757, 0.2132], ["H", 0.5885, 0.8361, 0.22], ["H", 0.47, 0.9328, 0.2592], ["H", 0.3903, 0.6438, 0.8908], ["H", 0.4561, 0.5132, 0.8541], ["H", 0.5361, 0.4397, 0.8311], ["H", 0.3849, 0.6684, 0.8339]]}, "definitions": "The barrier for holes is the channel's valence edge less the insulator's, and that for electrons is the insulator's conduction edge less the channel's. By our own rule, the glass's valence edge passes over one filled level for every 20 anions, which in oxides usually puts it 0.2 to 0.7 eV under the highest, and with nitrogen can put it further. Its conduction edge passes over up to as many empty levels that are spread over fewer than ten atoms.", "run_times": ["r²SCAN and HSE06 on the channel in our DFT code, 2 runs (3 to 12 atoms): 24 to 45 s each on 16 vCPUs (AMD EPYC, Intel Xeon).", "melt, quench and vibrations of the glass with PET-MAD, 6 runs (120 atoms): 2,357 to 3,299 s each on 4 vCPUs (AMD EPYC).", "r²SCAN relaxation of the glass in our DFT code, 6 runs (120 atoms): 150 to 556 s each on 16 vCPUs (AMD EPYC).", "levels of the glass in our DFT code, once with HSE06 and twice with dielectric-dependent PBE0, 6 runs (120 atoms): 279 to 596 s each on 16 vCPUs (AMD EPYC, Intel Xeon).", "melt and quench of the film with PET-MAD, 16 runs (157 atoms): 1,929 to 2,889 s each on 4 vCPUs (AMD EPYC).", "relaxation of the sheet on the film with PET-MAD and D3, 16 runs (193 atoms): 492 to 846 s each on 4 vCPUs (AMD EPYC).", "r²SCAN+rVV10 relaxation of the stack in our DFT code, 16 runs (193 atoms): 77 to 153 s each on 16 vCPUs (AMD EPYC, Intel Xeon)."]}